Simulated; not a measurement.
{"formula": "ScCrO2Br2", "space_group": "Pmm2", "property": "relaxed structure and formation energy", "method": {"name": "r²SCAN+U+rVV10 (U = 1 eV on Cr)", "program": "dft", "known_error": "On oxides and halides with a U in our tests, it missed measured formation enthalpies by 0.03 eV per atom and volumes by 2% on average. Its competing phases and elements may have used any of our builds. Put on one zero, their energies agreed within 0.13 meV per atom in nine of ten, but about one magnetic run in fifty ended in another state."}, "notes": ["The hull is built from a list of measured and predicted phases of these elements, in the same method. Most of those were relaxed by a learned potential and then loosely by DFT, which in a few left the potential's cell as it was.", "The energies of the metals with a U, and of O₂, F₂ and Cl₂, each have a shift that is fitted to measured formation enthalpies.", "A label such as O1 counts that element's sites, in the structure's order.", "Our list of phases has no other structure of this formula, so none was compared.", "In our tests on oxides, the gap in r²SCAN with a U missed measured ones by 0.5 eV on average, and was about as often too wide as too narrow.", "r²SCAN+U+rVV10 can choose the wrong magnetic order, or give one to a crystal that really has none."], "caution": "Some of these results are doubtful; see the notes after them.", "values": {"formation_energy_eV_per_atom": -2.373, "energy_above_hull_meV_per_atom": 58, "band_gap_eV": 1.78, "gap_is_direct": false, "least_direct_gap_eV": 2.01, "density_g_per_cm3": 4.26, "volume_Å3_per_atom": 18.76, "magnetic_order": "ferromagnetic", "kind_of_order_is_decided_in_this_method": false, "net_moment_μB_per_formula_unit": 3.0, "dimensions_of_bonding": 2, "is_polar": true, "nearest_neighbours_Å": {"Cr–O": 2.01, "Sc–O": 2.04, "Cr–Br": 2.49, "Sc–Br": 2.64}, "neighbours": {"Sc": "4 O (2 at 2.04 and 2 at 2.13 Å) and 2 Br at 2.64 Å", "Cr": "4 O (2 at 2.01 and 2 at 2.07 Å) and 2 Br at 2.49 Å [CrO₄Br₂ octahedron, angles 81 to 111°]", "O1": "2 Sc at 2.04 Å and 2 Cr at 2.07 Å", "O2": "2 Cr at 2.01 Å and 2 Sc at 2.13 Å", "Br1": "2 Cr at 2.49 Å (87° apart)", "Br2": "2 Sc at 2.64 Å (81° apart)"}, "shortest_distances_of_other_pairs_Å": {"Sc–Cr": 3.13, "Sc–Sc": 3.42, "Cr–Cr": 3.42}, "lowest_mixture_of_other_formulas": [{"formula": "ScOBr", "space_group": "Pmmn", "share_of_atoms": 0.5, "formation_energy_eV_per_atom": -3.095, "structure_is_from": "the Materials Project"}, {"formula": "Cr2O3", "space_group": "R-3c", "share_of_atoms": 0.278, "formation_energy_eV_per_atom": -2.386, "structure_is_from": "the Materials Project"}, {"formula": "CrBr3", "space_group": "R-3", "share_of_atoms": 0.222, "formation_energy_eV_per_atom": -0.996, "structure_is_from": "the Materials Project"}], "energy_above_that_mixture_meV_per_atom": 58}, "structure": {"cell": {"a": 3.42, "b": 3.917, "c": 8.402}, "sites": [["Sc", "1a", 0, 0, 0], ["Cr", "1d", 0.5, 0.5, 0.2065], ["O", "1b", 0, 0.5, 0.0674], ["O", "1c", 0.5, 0, 0.1507], ["Br", "1b", 0, 0.5, 0.4215], ["Br", "1c", 0.5, 0, 0.7613]], "relaxed_in": "r²SCAN+U+rVV10 (U = 1 eV on Cr)", "before_relaxation": {"source": "a calculated one from the Open Quantum Materials Database", "space_group": "Pmm2", "cell": {"a": 3.445, "b": 3.969, "c": 8.546}, "sites": [["Sc", "1a", 0, 0, 0], ["Cr", "1d", 0.5, 0.5, 0.2056], ["O", "1b", 0, 0.5, 0.0653], ["O", "1c", 0.5, 0, 0.1486], ["Br", "1b", 0, 0.5, 0.42], ["Br", "1c", 0.5, 0, 0.7641]]}}, "notes_on_the_results": {"notes": ["DFT reaches this structure both by itself and after a learned potential has taken the relaxation's first steps. No distortion of lower symmetry was looked for, except any that an order of spins or orbitals brings, so the crystal may be unstable against one.", "Through its 4 O and 2 Br, Sc shares edges with 2 Sc and 4 Cr, and corners with 2 Sc (Sc–O–Sc 148°). Through its 4 O and 2 Br, Cr shares edges with 4 Sc and 2 Cr, and corners with 2 Cr (Cr–O–Cr 153°).", "The strongest bonds, judged by their lengths, form layers, and the shortest contact between those is Br–Br at 3.86 Å.", "The formation energy is relative to hcp Sc (ferromagnetic in r²SCAN+rVV10, unlike the real metal; the moments lower that metal by about 40 meV per Sc atom), Cr's fitted energy, O₂'s fitted energy and solid Br₂.", "The magnetic order is undecided, since the lowest states are too close to rank with confidence.", "The gap depends on the order: in r²SCAN+U+rVV10 and on the same k-points, another state, with opposed spins and no net moment, has a gap that is 0.07 eV wider.", "Occupations of the d shells' natural orbitals, out of 1 for each spin, with U = 1 eV on Cr: Cr, majority 0.99, 0.98 × 2, 0.36, 0.33 and minority 0.24, 0.22, 0.09 × 2, 0.08.", "The band gap is indirect, from Γ to a point near k = (0.26, 0.47, 0). Both edges of the gap belong to the majority spin. The least direct gap within one spin lies at a point near k = (0.27, 0, 0.5). Here k is in the reciprocal axes of the conventional cell."]}, "run_times": {"relaxation_and_ground_state": ["The learned potential PET-OMat, first guess at the structure, which DFT may not use (6 atoms): 8 s on 4 vCPUs (AMD EPYC).", "r²SCAN+U+rVV10 single point, 18 runs: from 7 s (6 atoms, 60 k-points, light settings) to 34 s (24 atoms, 16 k-points, spin-polarised, light settings) on 4 vCPUs (Intel Xeon), summing to 5.0 min.", "r²SCAN+U+rVV10 single point, 2 runs (24 atoms, spin-polarised, light settings): 6 s (3×3×3 k-mesh) and 17 s (30 k-points) on 16 vCPUs.", "r²SCAN+U+rVV10 relaxation, 3 runs (6 atoms, spin-polarised): from 19 s (80 k-points, 2 steps) to 33 s (72 k-points, 9 steps) on 4 vCPUs (Intel Xeon), summing to 73 s.", "r²SCAN+U+rVV10 relaxation, 3 runs (spin-polarised, 2 steps): from 5 s (6 atoms, 360 k-points) to 15 s (12 atoms, 180 k-points) on 16 vCPUs, summing to 30 s.", "r²SCAN+U+rVV10 single point with band energies (6 atoms, 360 k-points, bands at 120 k-points, spin-polarised): 7 s on 16 vCPUs (Intel Xeon).", "r²SCAN+U+rVV10 single point with band energies, 2 runs (6 atoms, 360 k-points, spin-polarised): 11 s (bands at 21 k-points) and 26 s (bands at 10 k-points) on 4 vCPUs.", "Together these used 44 vCPU-minutes."]}}